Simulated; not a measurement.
{"formula": "Sn3W(PO4)6", "space_group": "R3", "property": "dielectric response", "method": {"name": "r²SCAN perturbation theory, at 0 K", "program": "dft", "known_error": "In our tests against measurements, in r²SCAN, electronic permittivities under 5, in transition metals' compounds, were typically 10% off (4 crystals), and static ones under 20 were 4% off (85, mostly measured at room temperature)."}, "notes": ["The indices and the reflectance, at normal incidence, hold well below the gap and above the vibrations, and the polarisability is by Clausius and Mossotti's relation. A single permittivity is a mean over directions, and the single index and the reflectance follow from the mean electronic permittivity. The principal indices are listed lowest first, and the birefringence is their spread.", "Tensors have x along a and y in the plane of a and b, and a Born tensor is that of the atom at its site's listed position, with a row for each direction of the field. An element's sites are numbered in the structure's order.", "The listed frequencies are harmonic, at Γ and transverse, with each degenerate set given once. Stability away from Γ wasn't calculated.", "The static permittivity is for a cell that keeps its shape, so it leaves out any part from a piezoelectric strain.", "The values leave out spin–orbit coupling.", "The remaining notes are on the crystal's structure and ground state.", "In a wide-gap oxide of Ti, V, Nb, Ta, Mo or W, the gap in r²SCAN is typically 0 to 15% below the measured edge of absorption, by our tests.", "With spin–orbit coupling a gap in r²SCAN is usually too narrow, so it needn't be nearer the real one than the gap without."], "structure": {"cell": {"a": 8.501, "c": 22.473}, "sites": [["Sn", "3a", 0, 0, 0], ["Sn", "3a", 0, 0, 0.2136], ["Sn", "3a", 0, 0, 0.5054], ["W", "3a", 0, 0, 0.7152], ["P", "9b", 0.0466, 0.3797, 0.2737], ["P", "9b", 0.0533, 0.6702, 0.7756], ["O", "9b", 0.0072, 0.8092, 0.0507], ["O", "9b", 0.026, 0.2052, 0.9491], ["O", "9b", 0.0723, 0.2211, 0.5568], ["O", "9b", 0.0873, 0.2262, 0.2645], ["O", "9b", 0.1528, 0.4825, 0.3319], ["O", "9b", 0.1555, 0.6709, 0.4309], ["O", "9b", 0.1772, 0.7284, 0.1207], ["O", "9b", 0.1879, 0.7442, 0.8269]], "relaxed_in": "r²SCAN", "starting_structure": "a calculated one from the Alexandria database"}, "values": {"static_permittivity": 7.6, "electronic_permittivity": 2.94, "ionic_permittivity": 4.65, "refractive_index": 1.72, "principal_refractive_indices": [1.706, 1.721, 1.721], "birefringence": 0.014, "reflectance_below_the_gap": 0.069, "electronic_polarisability_Å3_per_formula_unit": 44.0, "static_permittivity_tensor": [[7.59, 0, 0], [0, 7.59, 0], [0, 0, 7.61]], "electronic_permittivity_tensor": [[2.96, 0, 0], [0, 2.96, 0], [0, 0, 2.91]], "born_charges_e": [{"site": "Sn1", "mean": 4.53, "tensor": [[4.77, -0.21, 0], [0.21, 4.77, 0], [0, 0, 4.05]]}, {"site": "Sn2", "mean": 4.78, "tensor": [[4.77, -0.11, 0], [0.11, 4.77, 0], [0, 0, 4.82]]}, {"site": "Sn3", "mean": 4.5, "tensor": [[4.32, -0.53, 0], [0.53, 4.32, 0], [0, 0, 4.84]]}, {"site": "W", "mean": 7.21, "tensor": [[7.19, -0.51, 0], [0.51, 7.19, 0], [0, 0, 7.25]]}, {"site": "P1", "mean": 4.09, "tensor": [[3.78, 0.95, 0.25], [-0.05, 4.36, 0.94], [-0.53, 0.56, 4.12]]}, {"site": "P2", "mean": 4.13, "tensor": [[4.31, -0.11, 0.2], [-0.94, 4.29, -0.56], [0.82, -1.28, 3.78]]}, {"site": "O1", "mean": -1.75, "tensor": [[-1.18, 0.16, -0.37], [0.39, -2.11, 1.04], [-0.4, 0.45, -1.96]]}, {"site": "O2", "mean": -1.8, "tensor": [[-2.14, 1.01, -0.32], [0.92, -1.96, 0.47], [-0.39, 0.61, -1.3]]}, {"site": "O3", "mean": -1.71, "tensor": [[-1.41, 0.33, 0.33], [0.44, -1.52, -0.42], [0.58, -0.62, -2.19]]}, {"site": "O4", "mean": -1.83, "tensor": [[-1.43, 0.47, 0.19], [0.91, -2.66, -0.66], [0.54, -0.9, -1.39]]}, {"site": "O5", "mean": -2.16, "tensor": [[-1.39, -0.98, -1.0], [-0.9, -2.49, -1.74], [-0.8, -1.55, -2.62]]}, {"site": "O6", "mean": -2.31, "tensor": [[-4.14, -0.31, 1.65], [-0.5, -0.96, 0.23], [1.88, 0.1, -1.83]]}, {"site": "O7", "mean": -1.85, "tensor": [[-2.99, 0.02, -0.69], [-0.04, -1.15, -0.06], [-1.12, -0.11, -1.41]]}, {"site": "O8", "mean": -1.82, "tensor": [[-2.08, -0.28, -1.03], [0.14, -1.18, 0.11], [-1.01, -0.14, -2.19]]}], "infrared_active_frequencies_cm-1": [64, 103, 109, 120, 132, 133, 138, 153, 158, 159, 163, 176, 193, 195, 202, 217, 232, 239, 252, 255, 264, 290, 303, 306, 327, 335, 347, 352, 364, 372, 386, 412, 425, 425, 438, 441, 451, 464, 536, 552, 554, 564, 572, 574, 587, 588, 623, 629, 648, 659, 872, 892, 905, 1057, 1073, 1073, 1091, 1095, 1118, 1127, 1131, 1153, 1160, 1165, 1238, 1280], "permittivity_that_each_adds": [0.03, 0.01, 0.0, 0.03, 0.01, 0.0, 0.05, 0.05, 0.05, 0.18, 0.04, 0.0, 0.61, 0.0, 0.03, 0.26, 0.0, 0.36, 0.08, 0.05, 0.22, 0.06, 0.0, 0.22, 0.14, 0.01, 0.45, 0.09, 0.2, 0.05, 0.12, 0.01, 0.03, 0.0, 0.02, 0.0, 0.0, 0.01, 0.02, 0.02, 0.01, 0.0, 0.05, 0.0, 0.01, 0.0, 0.05, 0.0, 0.02, 0.0, 0.37, 0.19, 0.03, 0.01, 0.01, 0.03, 0.04, 0.0, 0.01, 0.02, 0.17, 0.05, 0.05, 0.01, 0.0, 0.0], "other_optical_frequencies_cm-1": [], "highest_polar_longitudinal_frequency_cm-1": 1289}, "ground_state": {"method": "r²SCAN", "program": "dft", "energy_above_hull_meV_per_atom": 5, "magnetic_order": "none"}, "notes_on_the_results": {"notes": ["Of the 4.65 that the ions add to the mean permittivity, 0.61 comes from the vibration at 193 cm⁻¹ (kinetic energy 73% O and 21% Sn), 0.45 from that at 347 cm⁻¹ (74% O and 18% Sn) and 0.37 from that at 872 cm⁻¹ (77% O and 23% P). The lowest vibration that adds 0.1 or more is at 159 cm⁻¹ (63% O and 24% P), and adds 0.18. The polar vibrations' mean frequency, weighted by what each adds and taken over inverse squares, is 269 cm⁻¹. That leaves out those under 138 cm⁻¹, which together add only 0.09.", "The lowest optical vibration's kinetic energy is 85% O, and the highest one's 66% O and 34% P."]}, "run_times": {"this_property": ["r²SCAN DFPT Γ-point phonons, permittivity and Born charges with their ground state (34 atoms, 25 k-points, further k-points of its own for the field's response): 4.0 min on 16 vCPUs (Intel Xeon)."]}}